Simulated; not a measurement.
{"formula": "LaRu4Sb12", "space_group": "Im-3", "property": "relaxed structure and ground state", "method": {"name": "r²SCANh", "program": "dft", "in_general": "The crystal is relaxed with density functional theory in a plane-wave PAW code, using r²SCANh, a hybrid of r²SCAN with a tenth of exact exchange, with spin. DFT starts from a learned potential's guess (PET-MAD or PET-OMat) where that lies near the starting structure, and from the starting structure too where the guess goes far. A few collinear magnetic orders are tried wherever a moment survives, and the relaxation keeps the starting symmetry unless such an order lowers it. All this is at 0 K, for perfectly ordered crystals, without zero-point energy, spin–orbit coupling, a Hubbard U or long-range dispersion forces. Here r²SCAN relaxes each crystal first and searches its magnetic orders. r²SCANh then relaxes it again on a coarser k-mesh, and its energy is corrected to the usual mesh by the change that r²SCAN shows between the two. That leaves an error of about 2 meV per atom in an insulator, and up to 20 in a metal. Where both functionals give a crystal no moments and a gap of over 0.15 eV, and r²SCAN shows that the coarser mesh displaces its structure, that is corrected in the same way."}, "notes": ["r²SCANh began from r²SCAN's result, and ran on a coarser k-mesh. Its energy is corrected to the usual mesh by the change that r²SCAN shows between the two, which in a metal leaves it uncertain by 5 to 20 meV per atom."], "values": {"volume_Å3_per_atom": 23.66, "density_g_per_cm3": 8.28, "formation_energy_eV_per_atom": -0.474, "band_gap_eV": 0.0, "magnetic_order": "none"}, "structure": {"cell": {"a": 9.3}, "sites": [["La", "2a", 0, 0, 0], ["Ru", "8c", 0.25, 0.25, 0.25], ["Sb", "24g", 0, 0.1581, 0.3415]], "relaxed_in": "r²SCANh", "starting_structure": "a calculated one from the Materials Project", "before_relaxation": {"space_group": "Im-3", "cell": {"a": 9.337}, "sites": [["La", "2a", 0, 0, 0], ["Ru", "8c", 0.25, 0.25, 0.25], ["Sb", "24g", 0, 0.1586, 0.3412]]}}, "notes_on_the_results": {"notes": ["Relaxed LaRu₄Sb₁₂: space group Im-3, 17 atoms in the primitive cell, 23.66 Å³ per atom, 8.28 g/cm³", "Neighbours: La has 12 Sb at 3.50 Å [distorted icosahedron]. Ru has 6 Sb at 2.62 Å [octahedron, angles 84 to 96°]. Sb has 2 Ru at 2.62 Å (125° apart), 2 Sb at 2.94 and 2.95 Å and 1 La at 3.50 Å.", "Formation energy: −0.474 eV per atom, from double hcp La (space group P6_3/mmc), hcp Ru (space group P6_3/mmc) and rhombohedral Sb (space group R-3m).", "Magnetism: no moments. No lower state with moments came from a search in r²SCAN, or from a start with high spins in r²SCANh.", "r²SCAN had relaxed the crystal to 23.94 Å³ per atom.", "Band gap (r²SCANh): none, so it is a metal."]}, "run_times": {"this_calculation": ["r²SCAN single point, 6 runs (17 atoms): from 9 s (3×3×3 k-mesh) to 21 s (6×6×6 k-mesh) on 4 vCPUs, summing to 94 s.", "r²SCAN relaxation (17 atoms, 5×5×5 k-mesh, 5 steps): 12 s on 16 vCPUs (AMD EPYC).", "r²SCANh single point, 3 runs (17 atoms, 3×3×3 k-mesh): from 80 s to 11 min (spin-polarised) on 16 vCPUs (Intel Xeon), summing to 15 min.", "r²SCANh relaxation (17 atoms, 3×3×3 k-mesh, 5 steps): 4.2 min on 16 vCPUs (AMD EPYC).", "Together these used 5.4 vCPU-hours."]}}